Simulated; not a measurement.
{"subject": "Segregation of H as an interstitial to the coincidence interface of tetragonal MoSi2(110) with N-terminated TiN(111)", "series": ["Guests as interstitials at the coincidence interface of tetragonal MoSi2(110) with N-terminated TiN(111), in which the guest changes", "H as an interstitial at the interfaces of MoSi2 (C11b), in which the other material or the faces that meet changes"], "method": "Plane-wave PAW r²SCAN, at a cutoff of 510 eV, with no spin–orbit coupling, zero-point energy or entropy. The periodic cell has 141 sites and one guest for every 0.71 nm² of the interface, 9.0 Å from its images. Its size is fixed, and its second interface, whose atoms are held, is 14.2 Å away across the MoSi2. The learned potential PET-MAD proposed forms at the interface from 66 starts. r²SCAN relaxed 6 of those forms, mostly the likeliest to be lowest. The perfect crystal, in a cell of 81 sites, was searched likewise. Throughout, the perfect crystal included, the guest is an added atom. It may prefer another sort of site, which isn't compared here. A guest beside a vacancy wasn't tried, and a large one may lie lower there. Nor was it tried on the sites of the TiN or inside that, where it may lie lower. Relaxations ran to 0.015 eV/Å, looser than the program's default, on 6 k-points with a Gaussian smearing of 0.25 eV. Each energy is a single point on 35 k-points, at a smearing of 0.15 eV, with a search for lower electronic states, extrapolated to no smearing. In those the program solves a few k-points and interpolates to the rest, which isn't its default, and the search's trials take a coarser mesh. The other cells' meshes are about as dense. The other methods are such single points on r²SCAN's lowest structures, scaled to their own volume of MoSi2: PBEsol (480 eV, lengths × 0.9978) and RPBE (480 eV, lengths × 1.0101). Neighbours are an element's atoms up to 1.25 times as far as its nearest. A segregation energy is a form's energy less that of the guest's lowest form in the perfect crystal, so a negative one means that the interface binds it. The perfect crystal's lowest form was also relaxed in r²SCAN in a cell of 432 sites. That changes its lowest energy by -0.05 eV in r²SCAN, -0.05 eV in PBEsol and -0.05 eV in RPBE, and the segregation energies count from there. Whether the guest would dissolve or precipitate isn't tested.", "known_errors": "In our tests on 6 cases at interfaces, twice the area moved the lowest segregation energy by 0.04 eV on average (8% of the mean size, and at most 0.11 eV), and the change in the work of separation by 0.07 eV on average (8% of the mean size, and at most 0.18 eV). Harder searches on other potentials found a form over 0.05 eV lower, in the bulk or at the interface, in none of 20 random cases, and on the faces in 4 of 20. None of those tests had a compound wire or SiO2. An added guest in a conducting compound has many forms. In MoSi2 and WSi2 a defect's energy can converge slowly with the cell's size. So a weak binding's sign may differ at a lower coverage. ", "lab_check": "Too few measurements could be compared to pass or fail our segregation energies at interfaces. Against the only one, a loosely measured enthalpy at Al's interface with Al₂O₃, r²SCAN bound the guest too weakly, by 57% of the measured size.", "clean_interface": {"method": "r²SCAN", "surface_cells_of_wire_and_partner": [4, 9], "angle_between_their_shortest_lattice_vectors_deg": 0.1, "wire_strain_percent": 0, "partner_principal_strains_percent": [0.9, 0.6], "wire_thickness_A": 14.2, "partner_thickness_A": 9.4, "wire_atoms_in_a_full_layer": 12, "wire_atoms_added_at_the_interface": 6, "wires_outer_layers": [{"atoms": 6, "spacing_from_the_partners_first_layer_A": 0.97}, {"atoms": 12, "spacing_from_the_partners_first_layer_A": 3.25}], "pairs_across_the_interface": {"Mo-N": {"shortest_A": 2.11, "within_2.7_A": {"pairs_per_nm2": 8.5, "mean_A": 2.15}}, "Mo-Ti": {"shortest_A": 2.66, "within_3.77_A": {"pairs_per_nm2": 8.5, "mean_A": 2.81}}, "Si-N": {"shortest_A": 1.81, "within_2.18_A": {"pairs_per_nm2": 16.9, "mean_A": 1.86}}, "Si-Ti": {"shortest_A": 2.41, "within_3.25_A": {"pairs_per_nm2": 14.1, "mean_A": 2.8}}}, "work_of_separation_J_m2": 3.15, "parted_face": "The faces keep the interface's own arrangement or number of atoms, so they aren't both perfect.", "work_of_adhesion_against_a_perfect_face_J_m2": 2.27, "work_of_parting_one_layer_within_the_wire_J_m2": 4.23, "found_by": "learned potentials' searches over translations and the number of the wire's formula units, with the lowest forms relaxed in r²SCAN. The orientation and termination were chosen, and the interface was kept sharp."}, "in_the_perfect_crystal": [{"form": "interstitial", "r²SCAN": {"nearest_site_of_the_clean_cell_A": 1.65, "guest_to_neighbours_A": {"Si": [1.8, 1.8], "Mo": [1.84, 1.84]}, "guest_Voronoi_volume_A3": 7.6, "largest_move_of_the_host_A": 0.15, "guest_Bader_charge_e": -0.62}}], "at_the_interface": [{"form": "interstitial, 0.5 Å from the plane, towards the TiN", "such_places_per_nm2": 1.41, "r²SCAN": {"nearest_site_of_the_clean_cell_A": 1.11, "guest_to_neighbours_A": {"N": [1.02]}, "guest_Voronoi_volume_A3": 13.0, "largest_move_of_the_host_A": 0.16, "guest_Bader_charge_e": 0.4, "segregation_energy_eV": -1.34}}, {"form": "interstitial, 0.5 Å from the plane", "such_places_per_nm2": 2.82, "r²SCAN": {"nearest_site_of_the_clean_cell_A": 1.11, "guest_to_neighbours_A": {"Si": [1.73], "Mo": [1.76], "N": [2.2, 2.73]}, "guest_Voronoi_volume_A3": 12.0, "largest_move_of_the_host_A": 0.82, "guest_Bader_charge_e": -0.44, "segregation_energy_eV": -1.28}}, {"form": "interstitial, 0.9 Å from the plane", "such_places_per_nm2": 2.82, "r²SCAN": {"nearest_site_of_the_clean_cell_A": 1.58, "guest_to_neighbours_A": {"Si": [1.69], "Mo": [1.83]}, "guest_Voronoi_volume_A3": 12.0, "largest_move_of_the_host_A": 0.13, "guest_Bader_charge_e": -0.55, "segregation_energy_eV": -1.26}}, {"form": "interstitial, 0.4 Å from the plane, towards the TiN", "such_places_per_nm2": 2.82, "r²SCAN": {"nearest_site_of_the_clean_cell_A": 0.89, "guest_to_neighbours_A": {"N": [1.04]}, "guest_Voronoi_volume_A3": 12.1, "largest_move_of_the_host_A": 0.77, "guest_Bader_charge_e": 0.37, "segregation_energy_eV": -1.11}}, {"form": "interstitial, 0.7 Å from the plane", "such_places_per_nm2": 2.82, "r²SCAN": {"nearest_site_of_the_clean_cell_A": 1.86, "guest_to_neighbours_A": {"Mo": [1.83, 1.97], "Si": [2.02, 2.1, 2.23], "N": [2.49, 2.64, 2.75]}, "guest_Voronoi_volume_A3": 9.8, "largest_move_of_the_host_A": 0.13, "guest_Bader_charge_e": -0.4, "segregation_energy_eV": -1.08}}, {"form": "interstitial, 0.6 Å from the plane", "such_places_per_nm2": 2.82, "r²SCAN": {"nearest_site_of_the_clean_cell_A": 1.85, "guest_to_neighbours_A": {"Mo": [1.81, 1.93], "Si": [1.93, 2.2, 2.28], "N": [2.45, 2.61, 2.7]}, "guest_Voronoi_volume_A3": 9.9, "largest_move_of_the_host_A": 0.09, "guest_Bader_charge_e": -0.4, "segregation_energy_eV": -1.06}}], "lowest_form": {"segregation_energy_eV": {"r²SCAN": -1.34, "PBEsol": -1.32, "RPBE": -1.29}, "agreement": "The methods agree on the sign. In r²SCAN, PBEsol and RPBE the interface binds the guest. They span 0.05 eV, or 4% of the largest."}, "cohesion": {"method": "The cell is parted between its two materials by 13 Å of vacuum, with a dipole correction, and relaxed. The change in the work of separation is the guest's energy on the faces less that in its lowest form at the interface (Rice and Wang's measure), so a positive one strengthens it and a negative one embrittles it. This is ideal brittle parting, with no plasticity, and it matters only as far as the guest gathers there. r²SCAN relaxed 3 of the potential's forms on the faces. The two materials stay joined at the cell's second interface.", "lab_check": "This sort missed its lab check, of the sign of a guest's effect on adhesion. With the guest in the lowest form that counted on either face, r²SCAN (in some cases r²SCAN+rVV10) had the right sign in 12 of 13 cases where it lowers a measured adhesion, and in 6 of 11 where it raises one (3 of 11 before we found values on oxides' faces unsound, and stopped counting them). With the guest kept on the wire's face those were 9 of 13 and 9 of 11. Most of the measurements are loose, and a bare face can be far more reactive than a real one.", "doubts": ["Some of these results are doubtful; see the notes after them."], "with_the_guest_on_the_face_of_the_wire": {"form": "added, 0.4 Å beneath the outermost plane of the face of MoSi2, though open to the vacuum, near a site of Si, whose atom it has pushed out", "r²SCAN": {"site_without_the_guest": {"neighbours": "3 Mo at a mean 2.48 Å and 7 Si at a mean 3.59 Å"}, "guest_off_that_site_A": 0.66, "guest_to_neighbours_A": {"Mo": [1.93, 1.93, 2.06]}, "largest_move_of_the_host_but_for_the_pushed_atom_A": 0.31, "guest_Bader_charge_e": -0.47, "change_in_work_function_eV": -0.28, "segregation_energy_eV": -2.07}, "change_in_work_of_separation_eV_per_guest": {"r²SCAN": -0.72, "PBEsol": -0.77, "RPBE": -0.71}, "at_this_coverage": {"r²SCAN": {"J_m2": -0.16, "percent_of_the_clean_work": -5.2}}, "agreement": "The methods agree on the sign. In r²SCAN, PBEsol and RPBE it lowers the work of this parting, which isn't the easiest. They span 0.06 eV, or 8% of the largest."}, "with_the_guest_on_the_face_of_the_other_material": {"form": "added, 1.1 Å beyond the outermost plane of the face of TiN", "r²SCAN": {"guest_to_neighbours_A": {"N": [1.02]}, "largest_move_of_the_host_A": 1.14, "guest_Bader_charge_e": 0.43, "change_in_work_function_eV": -0.7, "segregation_energy_eV": -2.54}, "change_in_work_of_separation_eV_per_guest": {"r²SCAN": -1.19, "PBEsol": -1.19, "RPBE": -1.1}, "at_this_coverage": {"r²SCAN": {"J_m2": -0.27, "percent_of_the_clean_work": -8.5}}, "agreement": "The methods agree on the sign. In r²SCAN, PBEsol and RPBE it lowers the work of separation of the interface. They span 0.09 eV, or 8% of the largest."}, "notes_on_the_results": {"doubts": ["The host's moves on the faces count from a stored cell, which moves by up to 1.1 Å with no guest.", "In r²SCAN, PBEsol and RPBE, on the faces, the cell without the guest is magnetic, and the guest can change its moments.", "So its faces are metastable, and the value of a guest that disturbs them is unsure by up to about 0.3 eV."]}}, "structure": {"about": "The lowest form at the interface, relaxed in r²SCAN, in Å, from the guest outwards. The interface is normal to z.", "cell": [[9.035, 0.0, 0.0], [4.496, 7.837, 0.0], [1.022, 0.592, 23.645]], "atoms": "H 0.00 0.00 0.00; N -0.58 -0.33 0.77; Si -2.01 -1.16 -0.26; Ti 1.03 -1.15 2.00; Ti -0.49 1.47 2.00; Si 0.36 0.21 -2.53; N 2.51 -0.46 0.79; N 0.84 2.41 0.79; Ti -2.02 -1.17 2.16; Si 2.56 -1.99 -0.19; Si -0.45 3.22 -0.19; N 1.22 -2.96 0.65; N -1.97 2.54 0.65; N 1.03 0.60 3.13; Ti 2.53 1.47 1.79; Mo -1.87 -1.08 -2.67; N -1.98 -2.75 0.73; N -3.38 -0.34 0.73; Si 0.34 -2.38 -2.51; Si -1.90 1.48 -2.51; Si 2.53 1.47 -2.32; N -0.45 -2.02 3.20; N -1.98 0.62 3.20; Mo 2.65 -1.16 -2.52; Mo 0.31 2.88 -2.52; Mo 3.92 0.64 -0.31; Mo 2.51 3.09 -0.31; Ti -0.51 -3.69 1.97; Ti -3.45 1.40 1.97; Ti -0.50 -0.29 4.41; N 2.55 -2.01 3.20; N -0.48 3.22 3.20; Si -1.89 -3.59 -2.49; Si -4.06 0.15 -2.50; Si -0.74 -0.42 -4.80; N 4.23 2.45 0.77; Ti 2.53 -0.27 4.36; Ti 1.01 2.33 4.36; Mo 1.51 0.88 -4.75; N 4.03 0.60 3.14; N 2.53 3.21 3.14; N -3.49 -2.02 3.23; Si 1.52 -1.74 -4.76; Si -0.76 2.19 -4.76; Ti 1.02 -2.88 4.42; Ti -2.00 2.33 4.42; Ti -3.41 -3.71 1.95; Ti -4.91 -1.11 1.95; Si -4.13 -2.38 -2.58; Ti -1.96 -2.86 4.42; Ti -3.46 -0.26 4.42; Mo -0.75 -3.06 -4.79; Mo -3.03 0.88 -4.79; N 1.04 -1.13 5.62; N -0.46 1.47 5.62; Si -3.01 -1.74 -4.81; N -5.13 -2.97 0.68; Si 3.76 -0.44 -4.74; Si 1.48 3.48 -4.74; N -1.98 -1.14 5.67; Mo 4.90 2.84 -2.49; N 2.52 1.46 5.61; Ti 4.04 2.34 4.33; Si 3.75 2.18 -4.72; Si 5.59 3.24 -0.18; N -0.47 -3.77 5.61; N -3.51 1.47 5.61; Ti 1.02 0.59 6.87; Si 0.40 0.24 -7.04; N 5.54 3.21 3.19; Ti -4.96 -2.87 4.38; Ti -0.46 -2.03 6.92; Ti -1.99 0.62 6.92; Mo -1.88 -1.08 -7.04; Si 0.37 -2.40 -7.03; Si -1.90 1.52 -7.03; Ti 2.53 -2.05 6.85; Ti -0.52 3.22 6.85; Mo 2.63 -1.08 -7.04; Mo 0.37 2.83 -7.04; N -3.47 -3.77 5.60; N -5.00 -1.13 5.60; Si 2.62 1.52 -7.02; Mo -5.28 -3.05 -4.80; Ti -6.48 -3.75 2.13; Si -6.41 -3.70 -2.57; Ti 4.02 0.60 6.83; Ti 2.51 3.20 6.83; N -0.40 -0.23 7.99; Ti -3.51 -2.03 6.93; Si -1.86 -3.69 -7.03; Si -4.14 0.23 -7.03; Si 5.98 3.47 -4.75; N 2.54 -0.28 8.04; N 1.02 2.35 8.04; N 1.03 -2.87 7.89; N -1.98 2.33 7.89; Si -4.15 -2.40 -7.04; N -1.98 -3.02 7.90; N -3.60 -0.21 7.90; Mo 4.88 2.83 -7.04; N 4.03 2.34 7.99; Si -0.75 -0.43 -9.28; N -6.49 -3.76 5.64; Ti 5.53 3.21 6.87; Mo 1.51 0.88 -9.31; Si 1.53 -1.72 -9.31; Si -0.74 2.19 -9.31; Si 0.18 0.11 9.71; N -4.96 -2.87 7.88; Mo -0.75 -3.04 -9.29; Mo -3.01 0.87 -9.29; Si -2.98 -1.72 -9.28; Mo 2.55 1.48 9.52; Si 3.75 -0.43 -9.30; Si 1.49 3.47 -9.30; Si 2.54 -1.10 9.71; Si 0.30 2.76 9.71; Si -6.39 -3.69 -7.03; Mo 0.35 -2.48 9.92; Mo -1.98 1.55 9.92; Si 3.76 2.18 -9.29; Si -2.02 -1.16 10.14; Si -1.95 -3.57 9.64; Si -4.06 0.09 9.64; Mo -4.27 -2.47 9.93; Mo -5.26 -3.04 -9.29; Si 4.73 2.74 9.68; Si 5.99 3.47 -9.29; Si 0.41 0.24 -11.61; Mo -1.85 -1.07 -11.51; Si 0.38 -2.38 -11.55; Si -1.88 1.52 -11.55; Mo 2.63 -1.07 -11.59; Mo 0.38 2.82 -11.58; Si 2.60 1.51 -11.67; Si -1.85 -3.71 -11.56; Si -4.14 0.25 -11.56; Si -4.16 -2.40 -11.47; Mo 4.87 2.83 -11.51; Si 7.07 4.10 10.07; Si -6.36 -3.68 -11.50"}, "run_times": ["relaxations with the learned potential PET-MAD, which propose the guest's sites, 3 runs (81 to 141 atoms): 61 to 191 s each on 16 vCPUs (Intel Xeon).", "r²SCAN relaxation, 16 runs (81 to 142 atoms): 67 to 659 s each on 8 vCPUs (AMD EPYC).", "r²SCAN single point, with a search for lower electronic states, in the DFT code, 4 runs (81 to 82 atoms): 295 to 420 s each on 8 vCPUs (AMD EPYC).", "PBEsol stresses of the perfect crystal, for its lattice, in the DFT code (3 atoms): 20 s on 16 vCPUs (AMD EPYC).", "PBEsol single point, with a search for lower electronic states, in the DFT code, 4 runs (81 to 82 atoms): 134 to 259 s each on 8 vCPUs (AMD EPYC, Intel Xeon).", "RPBE stresses of the perfect crystal, for its lattice, in the DFT code (3 atoms): 19 s on 16 vCPUs (AMD EPYC).", "RPBE single point, with a search for lower electronic states, in the DFT code, 4 runs (81 to 82 atoms): 167 to 208 s each on 8 vCPUs (AMD EPYC, Intel Xeon).", "r²SCAN single point, with a search for lower electronic states, in the DFT code, 7 runs (141 to 142 atoms): 626 to 1,104 s each on 16 vCPUs (AMD EPYC, Intel Xeon).", "PBEsol single point, with a search for lower electronic states, in the DFT code, 3 runs (141 to 142 atoms): 29 to 33 s each on one H200.", "RPBE single point, with a search for lower electronic states, in the DFT code, 3 runs (141 to 142 atoms): 30 to 33 s each on one H200.", "r²SCAN relaxation (141 atoms): 34 s on one H200.", "r²SCAN relaxation, 5 runs (141 to 433 atoms): 17 to 46 s each on one H100.", "r²SCAN relaxation (141 atoms): 733 s on 16 vCPUs (Intel Xeon).", "r²SCAN single point, with a search for lower electronic states, in the DFT code (141 atoms): 35 s on one H200.", "r²SCAN single point, with a search for lower electronic states, in the DFT code, 2 runs (142 atoms): 420 to 1,145 s each on 32 vCPUs (Intel Xeon).", "PBEsol single point, with a search for lower electronic states, in the DFT code, in which at least one calculation stopped for want of memory, 2 runs: 138 to 534 s each on 16 vCPUs (AMD EPYC, Intel Xeon).", "PBEsol single point, with a search for lower electronic states, in the DFT code, 2 runs (142 atoms): 324 to 341 s each on 32 vCPUs (AMD EPYC).", "RPBE single point, with a search for lower electronic states, in the DFT code, in which at least one calculation stopped for want of memory, 2 runs: 342 to 561 s each on 16 vCPUs (Intel Xeon).", "RPBE single point, with a search for lower electronic states, in the DFT code, 2 runs (142 atoms): 258 to 307 s each on 32 vCPUs (AMD EPYC).", "rev-vdW-DF2 stresses of the perfect crystal, for its lattice, in the DFT code (3 atoms): 36 s on 16 vCPUs (Intel Xeon).", "rev-vdW-DF2 single point, with a search for lower electronic states, in the DFT code, 2 runs (81 to 82 atoms): 142 to 155 s each on 8 vCPUs (AMD EPYC).", "r²SCAN single point, with a search for lower electronic states, in the DFT code, 2 runs (432 to 433 atoms): 56 to 74 s each on one H100.", "PBEsol single point, with a search for lower electronic states, in the DFT code, 2 runs (432 to 433 atoms): 26 to 38 s each on one H100.", "RPBE single point, with a search for lower electronic states, in the DFT code, 2 runs (432 to 433 atoms): 25 to 40 s each on one H100.", "rev-vdW-DF2 single point, with a search for lower electronic states, in the DFT code, 2 runs (432 to 433 atoms): 31 to 55 s each on one H100."]}